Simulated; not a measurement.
{"formula": "VF5", "space_group": "P2_12_12_1", "property": "spin–orbit splittings at the band edges", "method": {"name": "r²SCAN with spin–orbit coupling", "program": "dft", "known_error": "In our tests on 11 semiconductors with no atom heavier than tellurium, r²SCAN's split-off energies were typically 5% under the measured ones (in Carrier and Wei, arXiv:cond-mat/0403409), while its gaps are usually too narrow, and its spin splittings have had only one test against measurement (Sakano et al., arXiv:1205.3005)."}, "notes": ["The bands, and so the gap, were made self-consistent with spin–orbit coupling, with no atom moved.", "Coordinates of k are in the reciprocal axes of the conventional cell.", "The remaining notes are on the crystal's structure and ground state.", "The gap of a halide in r²SCAN+rVV10 is typically 25 to 35% too narrow, by our tests."], "caution": "The crystal's structure or ground state is in some doubt; see the notes after the results.", "values": {"r²SCAN_gap_without_the_coupling_eV": 3.46, "r²SCAN_gap_with_the_coupling_eV": 3.45, "valence_top_at": "near k = (0.17, 0.17, 0)", "conduction_bottom_at": "near k = (0, 0.08, 0)", "valence_spin_splitting_meV": 10, "conduction_spin_splitting_meV": 1, "conduction_spin_splitting_coefficient_α_eV_Å": "under 0.05"}, "structure": {"cell": {"a": 4.721, "b": 5.187, "c": 12.226}, "sites": [["V", "4a", 0.2781, 0.1272, 0.3934], ["F", "4a", 0.0308, 0.814, 0.0382], ["F", "4a", 0.1307, 0.8644, 0.4582], ["F", "4a", -0.0998, 0.5936, 0.2265], ["F", "4a", -0.0797, 0.0299, 0.8559], ["F", "4a", 0.0946, 0.5672, 0.8642]], "relaxed_in": "r²SCAN+rVV10", "starting_structure": "a calculated one from the Materials Project"}, "ground_state": {"method": "r²SCAN+rVV10", "program": "dft", "energy_above_hull_meV_per_atom": 0, "magnetic_order": "none"}, "notes_on_the_results": {"notes": ["Without the coupling, neither edge is a threefold level that lies clear of the other bands, so no split-off energy is given.", "Spins at the valence edge: the band's two branches lie 10 meV apart. The edge is a valley away from the k-points at which time reversal makes them meet, so it has no linear coefficient. Of such points the band comes nearest to the edge at Γ, 17 meV lower, near which its branches part by 2αk, with α of 0.16 eV Å along [0 1 0] and next to nothing across it.", "Spins at the conduction edge: the band's two branches lie within 1 meV of each other. Near Γ they have no splitting that is linear in k, or one with a coefficient under 0.05 eV Å. The fit gives about 0.008, which is too small to be resolved here.", "The remaining notes are on the crystal's structure and ground state.", "The crystal's relaxation moved far from the starting structure."]}, "run_times": {"this_property": ["r²SCAN single point (24 atoms, 32 k-points): 7 s on 4 vCPUs (AMD EPYC).", "r²SCAN single point (24 atoms, 144 k-points): 11 s on 16 vCPUs (AMD EPYC).", "r²SCAN single point with band energies, 2 runs (24 atoms, 32 k-points): 13 s (bands at 67 k-points) and 13 s (bands at 59 k-points) on 16 vCPUs (AMD EPYC).", "r²SCAN single point with band energies (24 atoms, 32 k-points, bands at 17 k-points): 20 s on 4 vCPUs (AMD EPYC).", "r²SCAN+SOC single point with band energies (24 atoms, 32 k-points, with a search for the band edges over many further k-points): 65 s on 16 vCPUs (AMD EPYC).", "Together these used 29 vCPU-minutes."]}}